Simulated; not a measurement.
{"film": "amorphous In–Ga–Zn oxide (In:Ga:Zn = 1:1:2)", "defect": "one H in an oxygen vacancy", "method": "Plane-wave PAW DFT in VASP 6.6.1, with the potentials In_d, Ga_d_GW, Zn, O and H, at 450 eV, in a periodic amorphous cell of about 72 metal atoms, made self-consistent at the one k-point (¼, ¼, ¼). Each run begins with a rough one in PBEsol, which in a charged cell gives a BRMIX warning, as it starts from neutral atoms. Every run is a single point at a structure that r²SCAN relaxed in our DFT code, in a cell that a learned potential had quenched. A defect's structure is a minimum from a search about one site. It needn't be the lowest there, nor its charge the stable one. The cell has one defect for about 100 O, and a uniform background cancels any charge. Its O are matched to the perfect film's by the least movement, which also names any vacant site, and a distance from the defect is from the nearest of that site and its H. r²SCAN and LAK are meta-GGAs, and HSE06 is a screened hybrid. A hyperfine coupling, as ESR or ENDOR sees it, is between the cell's one unpaired electron and a nucleus, with the atoms at rest, scalar relativity and no spin–orbit coupling. It has an isotropic (Fermi contact) part and a dipolar one, and its principal values include both. The core's polarisation is included for O, and left out for the metals. The nuclear g-factors are 5.586 for ¹H, −0.758 for ¹⁷O, 1.231 for ¹¹⁵In, 1.344 for ⁶⁹Ga and 0.350 for ⁶⁷Zn, from PySCF's table. An atom's spin is that within its own sphere, so the atoms' spins add up to less than one, and H's small sphere holds only about 37% of a neutral H atom's. The spread is the share of the atoms over which the spin lies, by the participation ratio of their spins' sizes. The pattern's standard deviation is that in field of all the ESR lines together, resolved splittings included, from the couplings of all the cell's In, Ga and H, taken as those isotopes, over all directions, at a g of 2 and in a much greater field. It isn't one line's width, and where one nucleus gives most of it, ESR may see separate lines. In, Ga and Zn count as bonded to O within 2.65, 2.35 and 2.5 Å, and to H within 2.45, 2.2 and 2.25, and H to O within 1.3.", "film's_making": "The film is modelled by 8 cubic, periodic and stoichiometric cells of 162 atoms, with no surface and no hydrogen of their own. A learned potential cooled each from a melt, at 30 K/ps from 1,900 to 700 K, at no pressure. Most compositions were cooled more slowly, but those like this one then tend to crystallise. r²SCAN relaxed the cells to zero pressure, though a cube keeps a shear stress of about 1 GPa, and aged them: it put a vacancy (neutral, and +2) or a proton at each O, or a hydride beside each metal atom, relaxed, undid that and relaxed again, and kept any form that was over 0.04 eV lower with no O–O or metal–metal bond. A wider search can still find lower ones. A sputtered or ALD film isn't made so, and its structure may differ.", "known_errors": "Such a form is almost never the stable one, and many sites have none. Of about 2,100, 99% lay over the mean of the two neighbouring charges in HSE06, and a neutral H atom by 1.7 to 3.2 eV. In eight small radicals in r²SCAN, each element's largest principal values were on average within 3% of those of PySCF with all electrons. In another, whose spin lies in a p orbital of O, r²SCAN's isotropic part there was 50% too large, and HSE06's 4%. At a Zn with spin in its d shell, the core's term that is left out can exceed the isotropic coupling. In six defects' cells in r²SCAN, four k-points moved the largest isotropic coupling by at most 3%, though in three the gap closed, so a larger cell, which wasn't tried, might not hold the electron so. LAK's and HSE06's values are at r²SCAN's structure, and would differ at their own. No second code has repeated a film.", "lab_check": "Against the largest principal values at ten nuclei, of interstitial Zn in ZnSe, H in CaF₂, muonium in MgO and the radicals ZnH, GaO and InO, HSE06's median miss was 5%, with eight within 30%, which passes our bars of 15% and three quarters. r²SCAN's was 5%, and LAK's 6%. But the only Ga and In among them, in GaO and InO, were 46 and 68% too small in HSE06, 30 and 44% in r²SCAN, and 10 and 12% in LAK. We found no measured coupling of a vacancy, or in a film.", "series": "Hyperfine couplings: single H atoms in oxygen vacancies in amorphous In–Ga–Zn oxide (In:Ga:Zn = 1:1:2)", "cell": {"name": "cell 4, site 136", "atoms_with_no_defect": "In18 Ga18 Zn36 O90", "side_Å": 12.73, "film's_density_g/cm³": 5.67}, "charge": "0", "hydrogen_is": "H on metal", "metals_about_the_vacant_site_in_the_perfect_film": "InGaZn2", "atoms_within_4_Å_of_the_defect_or_described_below,_by_their_numbers_in_this_cell,_xyz_in_Å": "the vacant site: -0.13 -0.22 -0.16; H 161: 0.00 0.00 0.00; Ga 35: 0.56 0.19 1.50; Zn 59: -1.22 -2.03 0.81; In 9: -0.76 0.48 -2.43; Zn 46: 1.36 -1.12 -1.91; O 118: 0.33 -1.70 1.98; O 106: -0.44 1.29 2.56; O 137: -2.87 -1.19 0.09; O 101: 2.38 0.40 1.67; O 160: -0.80 2.84 0.08; O 144: 2.22 -2.15 -0.45; O 113: 2.62 0.26 -1.83; O 75: -2.61 1.30 -1.83; O 100: -1.21 -3.41 -0.64; Ga 28: -3.45 0.47 -0.34; Zn 48: 1.46 -3.11 0.98; O 105: 0.39 2.16 -2.84; Ga 24: 2.12 2.03 -2.16; In 2: 3.60 -0.56 0.08; O 80: 0.61 -2.40 -3.03; O 151: 2.30 2.87 -0.55; Zn 62: -0.10 3.90 -3.62; O 88: -1.11 -0.32 -4.39", "about_this_form": ["A wider search in r²SCAN has since found a lower form at this site and charge."], "electrons": "one more than O²⁻, OH⁻, H⁻ and H₂ need", "spin's_spread": {"r²SCAN": 0.039, "LAK": 0.038, "HSE06": 0.033}, "atom_with_the_most_spin_in_its_sphere": {"r²SCAN": "In 9", "LAK": "In 9", "HSE06": "In 9"}, "nuclei,_which_are_any_H_and_the_atoms_with_the_most_spin_or_contact_density": [{"nucleus": "¹H of atom 161", "neighbours_(and_how_many_O_each_metal_has)": "Ga at 1.61 Å (3 O); nearest O at 2.63 and 2.90 Å", "spin_in_s,_p_and_d": {"r²SCAN": "0.011 0.003 0.000", "LAK": "0.009 0.003 0.000", "HSE06": "0.010 0.003 0.000"}, "isotropic_coupling_MHz": {"r²SCAN": 44.3, "LAK": 36.9, "HSE06": 39.9}, "principal_values_MHz": {"r²SCAN": [37.2, 37.8, 57.9], "LAK": [29.5, 30.1, 51.1], "HSE06": [32.2, 32.8, 54.7]}}, {"nucleus": "¹¹⁵In of atom 9", "neighbours": "O at 2.08, 2.11 and 2.15 Å; nearest metal Zn at 2.70 Å", "from_the_defect_Å": 2.45, "in_the_perfect_film": "O at 2.03, 2.03, 2.04 and 2.09 Å; nearest metal Zn at 3.16 Å", "moved_from_there_Å": 1.53, "spin_in_s,_p_and_d": {"r²SCAN": "0.167 0.092 -0.002", "LAK": "0.178 0.102 -0.007", "HSE06": "0.197 0.093 0.002"}, "isotropic_coupling_MHz": {"r²SCAN": 5385, "LAK": 5637, "HSE06": 5658}, "principal_values_MHz": {"r²SCAN": [5291, 5295, 5568], "LAK": [5532, 5539, 5842], "HSE06": [5556, 5562, 5858]}}, {"nucleus": "¹⁷O of atom 80", "neighbours_(and_how_many_O_each_metal_has)": "Ga at 1.84 Å (4 O), Zn at 1.86 Å (3 O), Zn at 1.95 Å (4 O)", "from_the_defect_Å": 3.68, "in_the_perfect_film": "Ga at 1.83 Å (4 O), Zn at 1.87 Å (4 O), Zn at 1.93 Å (4 O)", "moved_from_there_Å": 0.38, "spin_in_s,_p_and_d": {"r²SCAN": "0.005 0.073 0.000", "LAK": "0.005 0.074 0.000", "HSE06": "0.005 0.068 0.000"}, "isotropic_coupling_MHz": {"r²SCAN": -39.6, "LAK": -42.9, "HSE06": -37.4}, "principal_values_MHz": {"r²SCAN": [-25.0, -25.2, -68.6], "LAK": [-28.9, -29.3, -70.4], "HSE06": [-23.4, -23.6, -65.2]}}, {"nucleus": "¹⁷O of atom 88", "neighbours_(and_how_many_O_each_metal_has)": "Ga at 1.86 Å (4 O), Zn at 1.96 Å (4 O), In at 2.15 Å (3 O)", "from_the_defect_Å": 4.35, "in_the_perfect_film": "Ga at 1.82 Å (4 O), Zn at 1.93 Å (4 O), In at 2.29 Å (6 O)", "moved_from_there_Å": 0.98, "spin_in_s,_p_and_d": {"r²SCAN": "0.005 0.060 0.000", "LAK": "0.005 0.062 0.000", "HSE06": "0.006 0.061 0.000"}, "isotropic_coupling_MHz": {"r²SCAN": -47.2, "LAK": -47.9, "HSE06": -47.3}, "principal_values_MHz": {"r²SCAN": [-35.1, -35.3, -71.3], "LAK": [-36.4, -36.9, -70.6], "HSE06": [-34.5, -34.9, -72.5]}}, {"nucleus": "⁶⁷Zn of atom 46", "neighbours": "O at 1.86, 1.87 and 1.99 Å; nearest metal In at 2.70 Å", "from_the_defect_Å": 2.47, "in_the_perfect_film": "O at 1.87, 1.91, 2.03 and 2.08 Å; nearest metal In at 3.05 Å", "moved_from_there_Å": 0.37, "spin_in_s,_p_and_d": {"r²SCAN": "0.002 0.021 0.035", "LAK": "0.001 0.023 0.032", "HSE06": "0.003 0.023 0.030"}, "isotropic_coupling_MHz": {"r²SCAN": 5.9, "LAK": 1.8, "HSE06": 9.7}, "principal_values_MHz": {"r²SCAN": [-5.3, 5.7, 17.3], "LAK": [0.7, -9.6, 14.2], "HSE06": [-0.9, 8.4, 21.6]}}, {"nucleus": "⁶⁹Ga of atom 35", "neighbours": "O at 1.83, 1.84 and 1.97 Å; H at 1.61 Å; nearest metal Zn at 2.93 Å", "from_the_defect_Å": 1.61, "in_the_perfect_film": "O at 1.82, 1.83, 1.90 and 1.91 Å; nearest metal Zn at 2.87 Å", "moved_from_there_Å": 0.14, "spin_in_s,_p_and_d": {"r²SCAN": "0.018 0.025 0.003", "LAK": "0.020 0.026 0.003", "HSE06": "0.019 0.025 0.003"}, "isotropic_coupling_MHz": {"r²SCAN": 353, "LAK": 360, "HSE06": 352}, "principal_values_MHz": {"r²SCAN": [336, 337, 386], "LAK": [342, 343, 394], "HSE06": [335, 336, 385]}}, {"nucleus": "⁶⁷Zn of atom 62", "neighbours": "O at 1.94, 1.97, 2.00, 2.23 and 2.45 Å; nearest metal Zn at 2.82 Å", "from_the_defect_Å": 5.32, "in_the_perfect_film": "O at 1.95, 1.96, 1.98 and 2.17 Å; nearest metal Zn at 2.77 Å", "moved_from_there_Å": 0.23, "spin_in_s,_p_and_d": {"r²SCAN": "0.002 0.003 0.003", "LAK": "0.002 0.003 0.003", "HSE06": "0.002 0.003 0.002"}, "isotropic_coupling_MHz": {"r²SCAN": 7.8, "LAK": 7.3, "HSE06": 7.8}, "principal_values_MHz": {"r²SCAN": [6.7, 7.3, 9.4], "LAK": [6.2, 6.8, 8.9], "HSE06": [6.9, 7.3, 9.3]}}], "ESR_pattern's_standard_deviation_mT": {"whole": {"r²SCAN": 552.9, "LAK": 578.8, "HSE06": 581.0}, "without_the_nucleus_that_adds_most": {"r²SCAN": 14.8, "LAK": 14.8, "HSE06": 14.6}}, "run_times": ["r²SCAN single point with spin, and hyperfine couplings, in VASP (162 atoms): 1,499 s on 16 vCPUs (Intel Xeon).", "LAK single point with spin, and hyperfine couplings, in VASP (162 atoms): 2,242 s on 16 vCPUs (AMD EPYC).", "HSE06 single point with spin, and hyperfine couplings, in VASP (162 atoms): 3,240 s on 32 vCPUs (AMD EPYC)."]}